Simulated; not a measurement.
{"formula": "KCuCoCl5", "space_group": "C2/c", "property": "altermagnetism and spin splitting", "method": {"name": "r²SCAN+U+rVV10 (U = 2.3 eV on Co)", "program": "dft", "known_error": "Its classing of a given order agreed with a second analysis for all 137 antiferromagnets in our tests, so it is as sure as the calculated order and structure."}, "notes": ["These values belong to the calculated collinear order, which may well not be the real one, and another order would have others.", "The remaining notes are on the crystal's structure and ground state.", "r²SCAN binds monovalent Cu in halides too weakly against divalent Cu and the metal, by 0.3 to 0.5 eV for each Cu atom in our tests against measurement. So it makes the real CuCl, CuBr and CuI unstable, and halides with less Cu too stable.", "r²SCAN+U+rVV10 can choose the wrong magnetic order, or give one to a crystal that really has none."], "caution": "The crystal's structure or ground state is in some doubt; see the notes after the results.", "structure": {"cell": {"a": 8.654, "b": 11.108, "c": 8.476, "beta": 108.92}, "sites": [["K", "4e", 0, 0.3591, 0.25], ["Cu", "4a", 0, 0, 0], ["Co", "4e", 0, 0.7006, 0.25], ["Cl", "4e", 0, 0.0741, 0.25], ["Cl", "8f", 0.1242, 0.1798, 0.6077], ["Cl", "8f", 0.1756, 0.4127, 0.9496]], "relaxed_in": "r²SCAN+U+rVV10 (U = 2.3 eV on Co)", "starting_structure": "a calculated one from the Alexandria database"}, "values": {"is_altermagnet": false, "largest_spin_moment_within_a_sphere_μB": 2.57}, "ground_state": {"method": "r²SCAN+U+rVV10", "program": "dft", "energy_above_hull_meV_per_atom": 42, "magnetic_order": "antiferromagnetic"}, "notes_on_the_results": {"notes": ["In the calculated order, spins are opposed in 3/4 of the Co–Cu pairs at 3.94 Å and in half of the Cu–Cu pairs at 4.24 Å. The real crystal's pattern can be another.", "It isn't an altermagnet, since a translation takes one spin's atoms to the other's, which makes the two spins' bands the same at every k-point. None of the orders that were searched is one.", "The remaining notes are on the crystal's structure and ground state.", "In its magnetic order, a distortion shifts atoms by up to 0.04 Å, which is averaged out in the structure that is given.", "The crystal has moments on Cu, which has no U, and in our tests on such compounds the gap in r²SCAN+U+rVV10 was typically a third of HSE06's."]}}